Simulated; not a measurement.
{"property": "capture of carriers at a defect's level", "host": "zinc-blende GaAs", "formula": "GaAs", "space_group": "F-43m", "defect": "Nb on a site of Ga", "symbol": "Nb_Ga", "level": "(+1/0)", "series": ["Capture at the levels of Nb_Ga in zinc-blende GaAs", "Capture at the (+1/0) level of Nb_Ga in zinc-blende GaAs, alone and with a neighbouring defect", "Capture at the (+1/0) level of defects on a site of Ga in zinc-blende GaAs", "Capture at the (+1/0) level of Nb on a cation's site, in several hosts"], "method": "Every value is calculated by DFT, and not measured, in our plane-wave PAW DFT code. Each is under its method's name: the screened hybrid HSE06; DD-r²SCAN, which is r²SCAN with a share of 1/ε∞ = 0.086 of unscreened exact exchange; the middle-range hybrid HISS; or plain r²SCAN, whose gap is too narrow. The cell has 216 sites, on r²SCAN's lattice, with one mean-value k-point and smooth cutoffs centred on 300 eV (HSE06 and HISS) and 360 eV (DD-r²SCAN and r²SCAN). The defect's runs and the band edges take large frozen cores for As. Each charge's start came from a search of many sites, shapes and spins in r²SCAN and HSE06. HSE06 relaxed those starts. To find two states that a downhill path joins, one charge's structure is then given the other charge and relaxed. Each method relaxed both states at those spins, and followed each along the line through the minima, with closed shells kept unpolarised. Lower electronic states were searched for at both minima's structures, and not at the other points. The points take a looser SCF tolerance than the default, which moved a test's energy by under 0.2 meV. Where the carrier leaves its orbital on the defect, the difference of the two curves is extended as a straight line. Levels have Kumagai and Oba's correction (Phys. Rev. B 89, 195205), and count from that method's own band edges. The ions beyond the cell are added, as a second vibration that a point charge displaces, to the relaxation energies, Huang–Rhys factors, light, barriers and cross-sections. Cross-sections follow Alkauskas, Yan and Van de Walle (Phys. Rev. B 90, 075202), on each method's anharmonic curves. All take HSE06's electron–phonon coupling with the bands within 26 meV of the edge, uncorrected for the cell's charge, and a point charge's Sommerfeld factor at HSE06's harmonic mean mass. That analysis is by our own code. There is no spin–orbit coupling, dispersion term, vibrational entropy or narrowing of the gap by vibrations.", "lab_check": {"result": "This kind missed most of the marks that were set before it was compared with measurements. Only its levels passed. The figures are HSE06's, mostly for Si, Ge and GaN, and no gate oxide or silicon nitride was checked.", "levels": "Passed in HSE06 and DD-r²SCAN, and missed in the other two. 55 of 57 were found, and missed by 0.13 eV on average (10% of the gap), and by up to 0.67. DD-r²SCAN's missed by 0.13, HISS's by 0.18 and r²SCAN's by 0.28. Differences within a host missed by 0.14 eV, which is 90% of their mean size, though those over 0.2 eV had the right sign in 93% of pairs. The only three in oxides (Ga₂O₃ and ZnO) were all about 0.4 eV too shallow (34 to 71% of their depth). HSE06's gaps of GaN and AlN are 8% too narrow, and the other hybrids' 5 to 16% too wide. Oxides' gaps may be further off.", "relaxation_energies": "Missed. 20 were too large by 0.17 eV on average (53% of the measured mean), as an offset and not a factor, and the other hybrids' were larger still. In GaN about 0.07 eV of that comes from how the measured ones are defined. Changes within a host were good to 28%, and those over 0.1 eV had the right sign in 96% of pairs. Ten phonon energies were 37% too low, largely as they leave out the ions beyond the cell.", "light": "Missed. All 16 energies were too low, by 0.45 eV on average (17%; DD-r²SCAN's missed by 12% and HISS's by 11%) and by up to 1.3 in ZnO, though changes over 0.2 eV within a host all had the right sign. Ten widths in GaN were within 11% on average, but their order was unreliable.", "cross_sections": "Missed badly. 30 of 44 got a value. The 16 that release under three times their relaxation energy were off by a median factor of 10, and by up to 10⁵. The other 14 were off by a median factor of about 6,000, and by up to 10¹⁰ or more, nearly all too low, as were all 7 at attractive centres.", "barriers": "Missed. The cross-sections' own had a value for only 11, which missed by 0.02 eV on average, or as much as their size. Of the 16 classical barriers on the curves, 8 were under 0.1 eV, and the rest were 0.12 to 2.3 eV. So a high barrier or a small cross-section here doesn't show that the real capture is slow."}, "known_error": "A random sample, of 69 levels of 25 defects, was repeated in HSE06 in a cell about twice as large, at one k-point. In gaps over 2 eV the levels moved by 0.3% of the gap on average, the relaxation energies by 1.5% of their mean and the barriers by 5% of theirs. In narrower gaps those were 1.3%, 7% and 27%, the last mostly in a few cases. Cross-sections typically moved under twofold, but at worst by over 10⁵ (in Ge). By the later, fuller set of those repeats, about one in nine distances between the minima, and one in seven Huang–Rhys factors, moved by 10% or more. Searching 26 crossings in all coordinates changed their barriers by about 20% of their mean, and lowered 5 by over 0.1 eV. In a small cell, VASP's HSE06 repeated 172 sums of the two relaxation energies to 0.3% of their mean in the wider gaps, and to 0.5% in the narrower. In one more it ended in another electronic state, and was 55% higher. A barrier that rests on an extended curve is rough. Searching 47 defects again, with three times the random moves, found a state that was over 0.1 eV lower at 5 of their 154 stable charges (3%), all in oxides.", "definitions": "Q is the mass-weighted distance along the straight line from the higher charge's minimum (x = 0) to the lower's (x = 1). A charge's relaxation energy is its energy at the other's structure above its own minimum. Its phonon energy is from the cell's curvature along Q about that minimum, and its Huang–Rhys factor counts the phonons in its relaxation. A barrier on the curves is the least classical energy at which the two states meet, with the carrier at its band's edge. Tunnelling or a crossing off the line can make a real activation energy far lower, and a repulsive centre's field adds to it. Marcus's is (released − λ)²/4λ, for the mean relaxation energy λ, where the two are within twofold. A capture is inverted if it releases more than the final charge's relaxation energy. Light's energies are vertical ones, between the level and that band's edge. They're given where they lie in the gap and both charges keep the carrier on the defect, and don't show that it glows. A width is at half height, for a Gaussian. It takes one vibration along the line for all those in the cell, and so is narrower than they would give wherever soft and stiff ones both take part. A cross-section is for direct capture by many phonons alone, into one final structure, and is the coefficient over √(3kT/m), with the density-of-states mass. It leaves out capture through excited or hydrogen-like states, other vibrations, Auger capture and light, so a real one can be far larger. The carrier is taken to be in its band, though many oxides trap holes by themselves. A host's atom between the sites, with an empty site beside it, has sometimes just swung aside by about 1 Å, with its bonds whole. A small v is a vacancy.", "notes_with_values_in_HSE06_unless_they_name_another_method": ["Some of these results are doubtful; see the notes after them."], "band_gap_eV": {"HSE06": 1.35, "DD-r²SCAN": 1.35, "HISS": 1.72, "r²SCAN": 0.96}, "level_above_valence_band_eV": {"HSE06": 0.26, "DD-r²SCAN": 0.25, "HISS": 0.26, "r²SCAN": 0.13}, "distance_between_the_minima_u½Å": {"HSE06": 1.36, "DD-r²SCAN": 1.31, "HISS": 1.41, "r²SCAN": 1.25}, "longest_move_of_an_atom_Å": {"HSE06": 0.05, "DD-r²SCAN": 0.04, "HISS": 0.05, "r²SCAN": 0.04}, "part_of_each_relaxation_energy_from_ions_beyond_the_cell_eV": 0.01, "states": [{"charge": 1, "net_spin_μB": 1, "structure_in_HSE06": "One Nb lies on a 4-fold site of Ga, with 4 As at 2.51 Å.", "relaxation_energy_eV": {"HSE06": 0.1, "DD-r²SCAN": 0.1, "HISS": 0.12, "r²SCAN": 0.09}, "phonon_energy_meV": {"HSE06": 20, "DD-r²SCAN": 20, "HISS": 21, "r²SCAN": 20}, "Huang_Rhys_factor": {"HSE06": 4.9, "DD-r²SCAN": 4.7, "HISS": 5.5, "r²SCAN": 4.2}}, {"charge": 0, "net_spin_μB": 2, "structure_in_HSE06": "One Nb lies on a 4-fold site of Ga, with 4 As at 2.54 Å.", "relaxation_energy_eV": {"HSE06": 0.11, "DD-r²SCAN": 0.1, "HISS": 0.12, "r²SCAN": 0.09}, "phonon_energy_meV": {"HSE06": 21, "DD-r²SCAN": 21, "HISS": 22, "r²SCAN": 21}, "Huang_Rhys_factor": {"HSE06": 4.9, "DD-r²SCAN": 4.6, "HISS": 5.4, "r²SCAN": 4.2}}], "electron_capture": {"reaction": "Nb_Ga(+1) + e⁻ → Nb_Ga(0)", "centre": "attractive", "energy_released_eV": {"HSE06": 1.08, "DD-r²SCAN": 1.1, "HISS": 1.46, "r²SCAN": 0.83}, "barrier_on_the_curves_eV": {"HSE06": 2.24, "DD-r²SCAN": 2.42, "HISS": "over 2.5", "r²SCAN": 1.43}, "Marcus's_barrier_eV": {"HSE06": 2.27, "DD-r²SCAN": 2.47, "HISS": "over 2.5", "r²SCAN": 1.5}, "emitted_light_eV": {"HSE06": 0.98, "DD-r²SCAN": 1.0, "HISS": 1.34, "r²SCAN": 0.74}, "its_width_at_0_K_eV": {"HSE06": 0.12, "DD-r²SCAN": 0.11, "HISS": 0.13, "r²SCAN": 0.11}, "absorbed_light_that_frees_the_carrier_eV": {"HSE06": 1.19, "DD-r²SCAN": 1.2, "HISS": 1.58, "r²SCAN": 0.92}, "doubts_on_the_cross_section": "In HSE06 the capture releases over three times its relaxation energy, where one vibration gives far too little, and other routes usually take over. The coupling is that of one of several orbitals of nearly the same energy, so the carrier's own may differ. An attractive centre often captures much faster through its hydrogen-like states.", "direct_multiphonon_cross_section_at_300_K_cm²": {"HSE06": "under 1e-24", "DD-r²SCAN": "under 1e-24", "HISS": "under 1e-24", "r²SCAN": "under 1e-24"}, "in_HSE06": {"coupling_eV_per_u½Å": 0.0007, "coupling_taken_at": "Nb_Ga(0)", "Sommerfeld_factor_at_300_K": 3.2}}, "hole_capture": {"reaction": "Nb_Ga(0) + h⁺ → Nb_Ga(+1)", "centre": "neutral", "energy_released_eV": {"HSE06": 0.26, "DD-r²SCAN": 0.25, "HISS": 0.26, "r²SCAN": 0.13}, "barrier_on_the_curves_eV": {"HSE06": 0.06, "DD-r²SCAN": 0.05, "HISS": 0.04, "r²SCAN": 0.0}, "Marcus's_barrier_eV": {"HSE06": 0.06, "DD-r²SCAN": 0.05, "HISS": 0.04, "r²SCAN": 0.0}, "emitted_light_eV": {"HSE06": 0.16, "DD-r²SCAN": 0.14, "HISS": 0.14}, "its_width_at_0_K_eV": {"HSE06": 0.11, "DD-r²SCAN": 0.11}, "absorbed_light_that_frees_the_carrier_eV": {"HSE06": 0.37, "DD-r²SCAN": 0.35, "HISS": 0.38, "r²SCAN": 0.22}, "doubts_on_the_cross_section": "The coupling along the line is very weak, as it is where symmetry forbids it, so other vibrations, or a band just past the edge, may carry the capture.", "direct_multiphonon_cross_section_at_300_K_cm²": {"HSE06": 2e-18, "DD-r²SCAN": 2.4e-18, "HISS": 3.4e-18, "r²SCAN": 6.9e-18}, "its_range_among_the_hybrids_in_decades": 0.2, "in_HSE06": {"coupling_eV_per_u½Å": 0.0004, "coupling_taken_at": "Nb_Ga(+1)", "Sommerfeld_factor_at_300_K": 1.0, "coefficient_at_300_K_cm³_per_s": 3e-11, "cross_section_cm²": {"150 K": 1.1e-18, "450 K": 2.6e-18}, "its_activation_energy_near_300_K_eV": 0.02}}, "agreement_between_methods": {"the_level_lies": {"in the gap's lower half": "HSE06, DD-r²SCAN, HISS and r²SCAN"}, "the_lower_barrier_on_the_curves_is": {"the hole's": "HSE06, DD-r²SCAN, HISS and r²SCAN"}, "the_electron's_capture_is": {"inverted": "HSE06, DD-r²SCAN, HISS and r²SCAN"}, "the_hole's_capture_is": {"inverted": "HSE06, DD-r²SCAN, HISS and r²SCAN"}, "range_of_λ_among_the_hybrids_as_percent_of_its_mean": 19}, "atoms_in_HSE06": {"orbital_that_takes_the_carrier": "By Löwdin's projections at x = 0.5 and one k-point, which can make like atoms differ, it has 71% on Nb1 (mostly d), and 2% on the half of the atoms that is furthest from the defect.", "bonds_and_near_distances_that_change_most_Å_from_+1_to_0": ["Ga4–As4 2.507 → 2.453", "Ga1–As1 2.506 → 2.454", "Ga2–As2 2.501 → 2.453", "As3–Ga3 2.501 → 2.453", "As4–Nb1 2.512 → 2.540", "Ga6–As4 2.480 → 2.453"], "columns": "atom | place at x = 0, in Å from the defect's middle | move to x = 1, in Å | moments at x = 0 and 1, in μB | Bader charges likewise", "nearest_atoms": ["Nb1 | 0.00 0.00 0.00 | 0.00 0.00 0.00 | 0.83 1.55 | 1.36 1.24", "As1 | -1.49 -1.43 1.43 | 0.01 -0.03 0.03 | 0.01 0.04 | -0.91 -0.92", "As2 | 1.46 1.45 1.44 | -0.01 0.02 0.02 | 0.01 0.04 | -0.91 -0.92", "As3 | 1.46 -1.43 -1.45 | -0.01 -0.02 -0.02 | 0.01 0.04 | -0.91 -0.92", "As4 | -1.48 1.44 -1.44 | 0.01 0.03 -0.03 | 0.01 0.04 | -0.92 -0.92", "Ga1 | 0.02 -2.85 2.85 | -0.03 0.00 0.00 | 0.00 0.01 | 0.81 0.81", "Ga2 | -0.04 2.87 2.85 | 0.03 0.00 0.00 | 0.00 0.02 | 0.81 0.80", "Ga3 | -0.04 -2.85 -2.87 | 0.03 0.00 0.00 | 0.00 0.02 | 0.81 0.80", "Ga4 | 0.02 2.86 -2.86 | -0.03 0.00 0.00 | 0.00 0.01 | 0.81 0.81", "Ga5 | -2.89 0.03 2.86 | 0.02 -0.03 -0.01 | 0.01 0.02 | 0.81 0.80", "Ga6 | -2.88 2.87 0.01 | 0.02 -0.01 -0.02 | 0.01 0.01 | 0.81 0.81"]}, "curves_in_HSE06": {"columns": "x | Q in u½Å | the cell's energy in eV above its own minimum, of Nb_Ga(+1) | of Nb_Ga(0). Brackets mark a point that the curve leaves out, as one charge's electrons are changing their state there or before it, and a dash one that wasn't obtained.", "points": ["-5.77 | -7.84 | 2.588 | 3.643", "-4.16 | -5.66 | 1.388 | 2.199", "-2.67 | -3.63 | 0.589 | 1.152", "-1.26 | -1.71 | 0.135 | 0.452", "0.00 | 0.00 | 0.000 | 0.092", "0.25 | 0.34 | 0.005 | 0.052", "0.50 | 0.68 | 0.022 | 0.023", "0.75 | 1.02 | 0.050 | 0.006", "1.00 | 1.36 | 0.089 | 0.000", "2.23 | 3.03 | 0.457 | 0.146", "3.46 | 4.71 | (1.054) | 0.614", "4.67 | 6.35 | – | 1.416", "5.89 | 8.01 | – | 2.619"]}, "host_crystal": {"primitive_cell_Å": ["2.8340 -2.8341 0.0000", "-2.8340 0.0000 -2.8340", "2.8340 2.8341 0.0000"], "supercell_matrix": [[3, 6, 3], [3, 0, 3], [3, 0, -3]], "nearest_image_Å": 17, "means_over_directions_in_r²SCAN": {"optical_permittivity": 11.67, "static_permittivity": 13.6, "mean_longitudinal_optical_phonon_meV": 36}, "masses_of_one_band_and_valley_in_HSE06": {"electron": {"density_of_states": 0.061, "harmonic_mean": 0.061}, "hole": {"density_of_states": 0.58, "harmonic_mean": 0.13}}}, "notes_on_the_results": {"notes_with_values_in_HSE06_unless_they_name_another_method": ["In this host bonds that should be equal can come out slightly unequal. "]}, "run_times": ["HSE06 relaxation and search for lower electronic states in our DFT code, 3 runs (216 atoms): 36 to 78 s each on one H100.", "HSE06 in our DFT code: both charges' relaxations, the points of both curves, and the searches for lower electronic states (216 atoms): 409 s on one H100.", "HSE06 relaxation of the perfect supercell, and band edges in the primitive cell, in our DFT code (216 atoms): 13 s on one H200.", "HSE06 electron–phonon couplings with the band edges in our DFT code (216 atoms): 253 s on one H100.", "DD-r²SCAN in our DFT code: both charges' relaxations, the points of both curves, and the searches for lower electronic states (216 atoms): 518 s on one H100.", "DD-r²SCAN relaxation of the perfect supercell, and band edges in the primitive cell, in our DFT code (216 atoms): 17 s on one H100.", "HISS in our DFT code: both charges' relaxations, the points of both curves, and the searches for lower electronic states (216 atoms): 460 s on one H100.", "HISS relaxation of the perfect supercell, and band edges in the primitive cell, in our DFT code (216 atoms): 24 s on one H100.", "r²SCAN in our DFT code: both charges' relaxations, the points of both curves, and the searches for lower electronic states (216 atoms): 3,182 s on 32 vCPUs (AMD EPYC 9755).", "r²SCAN relaxation of the perfect supercell, and band edges in the primitive cell, in our DFT code (216 atoms): 34 s on 32 vCPUs (AMD EPYC)."]}